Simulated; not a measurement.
{"formula": "LaSnF7", "space_group": "P2_1", "property": "second-order optical susceptibility", "method": {"name": "r²SCAN perturbation theory to third order, for the electrons at low frequency with the ions held", "program": "The DFT code, with our own scripts for the figures over directions", "known_error": "In our tests on 17 crystals with gaps over 1.5 eV in r²SCAN, a main entry was typically 15% from the one measured with infrared light and at worst 3 times it, in NaNO₂, and small entries were far rougher."}, "notes": ["The response has local fields but no excitons, and keeps r²SCAN's own gap, which is about 6.4 eV on its k-mesh, though a mesh can miss the band edges.", "d is half of χ⁽²⁾, in Voigt's notation with x along a, y along b and z normal to both. Symmetry, and Kleinman's at low frequency, gives the entries that aren't listed, and all change sign in the inverted crystal.", "A powder's d is Kurtz and Perry's root mean square over orientations, which ignores phase matching. The largest d is a size, without its sign.", "Miller's ratio is the powder's d over the cube of the mean linear susceptibility.", "Where a cation has a lone pair, as Pb, Bi and Sn can, r²SCAN can greatly overstate the polar distortion, as it did in PbTiO₃ and Sn₂P₂S₆.", "The values leave out spin–orbit coupling.", "The remaining notes are on the crystal's structure and ground state.", "The gap of a halide in r²SCAN is typically 25 to 35% too narrow, by our tests."], "caution": "The crystal's structure or ground state is in some doubt; see the notes after the results.", "structure": {"cell": {"a": 6.29, "b": 5.808, "c": 8.459, "beta": 102.05}, "sites": [["La", "2a", 0.1621, 0, 0.1884], ["Sn", "2a", 0.3073, 0.0106, 0.7228], ["F", "2a", 0.0609, 0.7977, 0.7123], ["F", "2a", 0.0643, 0.6709, 0.0305], ["F", "2a", 0.1113, 0.2795, 0.7077], ["F", "2a", 0.2613, 0.001, 0.4861], ["F", "2a", 0.3588, 0.021, 0.9607], ["F", "2a", 0.4524, 0.729, 0.2739], ["F", "2a", 0.4781, 0.258, 0.2609]], "relaxed_in": "r²SCAN", "starting_structure": "a guess, made by putting other elements into another crystal's structure, and relaxing or resizing it with learned potentials"}, "values": {"powder_d_pm_per_V": 0.16, "largest_d_with_pump_and_harmonic_polarised_alike_pm_per_V": 0.34, "light_polarised_for_that_d": "along b", "d_pm_per_V": {"d22": -0.34, "d23": 0.08, "d16": 0.08, "d14": 0.08}, "refractive_indices_for_light_polarised": {"at θ = 80° from z and φ = 180° from x": 1.465, "along b": 1.467, "at θ = 10° from z and φ = 0° from x": 1.476}, "miller_ratio_pm_per_V": 0.1}, "ground_state": {"method": "r²SCAN", "program": "dft", "energy_above_hull_meV_per_atom": 6, "magnetic_order": "none"}, "notes_on_the_results": {"notes": ["The remaining notes are on the crystal's structure and ground state.", "The crystal lies 6 meV per atom above another structure of this formula, one from the Materials Project in space group P2_1/c."]}, "run_times": {"this_property": ["r²SCAN DFPT Raman tensors and χ⁽²⁾ with their ground state (18 atoms, 18 k-points, 36-point k-mesh for the density and further k-points of its own for the field's response): 47 s on 16 vCPUs (AMD EPYC)."]}}